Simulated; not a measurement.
{"formula": "La2Au3Ga", "space_group": "Imm2", "property": "relaxed structure and formation energy", "method": {"name": "r²SCAN", "program": "our DFT code", "known_error": "On alloys and other crystals with few anions or none in our tests, it missed measured formation enthalpies by 0.05 eV per atom and volumes by 1.5% on average. Its competing phases and elements may have used any of our builds. Put on one zero, their energies agreed within 0.13 meV per atom in nine of ten, but about one magnetic run in fifty ended in another state."}, "notes": ["A learned potential took the relaxation's first steps, and DFT finished it. No distortion of lower symmetry was looked for, except any that an order of spins or orbitals brings, so the crystal may be unstable against one.", "The values with spin–orbit coupling rest on a further run, with no atom moved. All the others leave it out. In our tests on six compounds, our DFT code and VASP differed by 0.01 eV per atom on average in the coupling's effect on the formation energy.", "The hull is built from a list of measured and predicted phases of these elements, in the same method. Most of those were relaxed by a learned potential and then loosely by DFT, which in a few left the potential's cell as it was.", "In our tests the cohesive energies of 22 transition metals missed by 0.4 eV per atom on average, and a compound carries its elements' errors in proportion.", "The states at the Fermi level are averaged over about 0.1 eV.", "A label such as La1 counts that element's sites, in the structure's order.", "The formation energy is relative to double hcp La, fcc Au and α-Ga."], "structure": {"cell": {"a": 4.073, "b": 4.347, "c": 16.851}, "sites": [["La", "2a", 0, 0, 0], ["La", "2b", 0, 0.5, 0.2479], ["Au", "2a", 0, 0, 0.4234], ["Au", "2a", 0, 0, 0.5871], ["Au", "2b", 0, 0.5, 0.8148], ["Ga", "2b", 0, 0.5, 0.6606]], "relaxed_in": "r²SCAN", "before_relaxation": {"source": "a calculated one from the Alexandria database", "space_group": "Imm2", "cell": {"a": 4.114, "b": 4.296, "c": 17.172}, "sites": [["La", "2a", 0, 0, 0], ["La", "2b", 0, 0.5, 0.25], ["Au", "2a", 0, 0, 0.4239], ["Au", "2a", 0, 0, 0.5857], ["Au", "2b", 0, 0.5, 0.8162], ["Ga", "2b", 0, 0.5, 0.6631]]}}, "values": {"formation_energy_eV_per_atom": -0.829, "energy_above_hull_meV_per_atom": 66, "cohesive_energy_eV_per_atom": 4.32, "band_gap_eV": 0.0, "states_at_fermi_level_per_eV_per_atom": 0.71, "unenhanced_sommerfeld_coefficient_mJ_per_K2_per_mol_of_atoms": 1.67, "density_g_per_cm3": 10.44, "volume_Å3_per_atom": 24.87, "magnetic_order": "none", "formation_energy_with_spin_orbit_eV_per_atom": -0.853, "band_gap_with_spin_orbit_eV": 0.0, "states_at_fermi_level_with_spin_orbit_per_eV_per_atom": 0.72, "dimensions_of_bonding": 3, "is_polar": true, "nearest_neighbours_Å": {"Au–Ga": 2.5, "Au–Au": 2.74, "La–Au": 3.18}, "neighbours": {"La1": "10 Au (4 at 3.25, 4 at 3.32 and 2 at 3.80 Å) and 2 Ga at 3.39 Å", "La2": "8 Au (4 at 3.18, 2 at 3.39 and 2 at 3.67 Å) and 4 Ga at 3.32 Å", "Au1": "3 Au (2 at 2.74 and 1 at 2.76 Å) and 6 La (4 at 3.25 and 2 at 3.67 Å)", "Au2": "2 Ga at 2.50 Å (121° apart), 1 Au at 2.76 Å and 6 La (4 at 3.32 and 2 at 3.39 Å)", "Au3": "1 Ga at 2.60 Å, 2 Au at 2.74 Å and 6 La (4 at 3.18 and 2 at 3.80 Å)", "Ga": "3 Au (2 at 2.50 and 1 at 2.60 Å) and 6 La (4 at 3.32 and 2 at 3.39 Å)"}, "lowest_mixture_of_other_formulas": [{"formula": "LaAuGa", "space_group": "Imm2", "share_of_atoms": 0.5, "formation_energy_eV_per_atom": -0.905, "structure_is_from": "Alexandria"}, {"formula": "LaAu2", "space_group": "P6/mmm", "share_of_atoms": 0.5, "formation_energy_eV_per_atom": -0.885, "structure_is_by_analogy": true}], "energy_above_that_mixture_meV_per_atom": 66}, "notes_on_the_results": {"notes": ["Another structure of this formula, one from Alexandria in space group Pmm2, lies 66 meV per atom below the crystal. That structure has a formation energy of −0.895 eV per atom and 24.0 Å³ per atom, and is listed with 6 atoms in its primitive cell. On its own mesh of k-points, that structure's gap is zero in r²SCAN.", "No lower state came from starting with parallel or opposed spins."]}, "run_times": {"relaxation_and_ground_state": ["The learned potential PET-MAD, first guess at the structure, which DFT may not use (6 atoms): 11 s on 4 vCPUs (Intel Xeon).", "Our DFT code, r²SCAN single point, 8 runs (6 atoms): from 18 s (288 k-points, light settings) to 39 s (576 k-points) on 4 vCPUs (Intel Xeon), summing to 4.0 min.", "Our DFT code, r²SCAN single point, 4 runs (12 atoms, 144 k-points, spin-polarised, light settings): 19 to 37 s each on 16 vCPUs (Intel Xeon), summing to 1.8 min.", "Our DFT code, r²SCAN relaxation (6 atoms, 243 k-points, 8 steps): 70 s on 4 vCPUs (Intel Xeon).", "Our DFT code, r²SCAN relaxation (6 atoms, 576 k-points, 5 steps): 37 s on 16 vCPUs (Intel Xeon).", "Our DFT code, r²SCAN single point with band energies (6 atoms, 320 k-points, bands at 282 k-points): 29 s on 16 vCPUs (Intel Xeon).", "Our DFT code, r²SCAN single point with density of states (6 atoms, 147 k-points, 1,176-point k-mesh for the density of states): 43 s on 4 vCPUs (Intel Xeon).", "Our DFT code, r²SCAN+SOC single point with density of states (6 atoms, 147 k-points, 1,176-point k-mesh for the density of states): 51 s on 16 vCPUs (Intel Xeon).", "Together these used 84 vCPU-minutes."]}}